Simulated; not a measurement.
{"formula": "VIr3", "space_group": "Pm-3m", "property": "phonon-limited electrical resistivity", "method": {"name": "Harmonic phonons and their coupling to the electrons by linear response in PBEsol, with spin–orbit coupling, and then the Boltzmann equation, whose result our own script scales to the converged plasma energy", "program": "dft", "known_error": "In our tests on 16 heavy metals it gave 0.6 to 1.3 times the measured resistivities, and typically 0.85 times."}, "notes": ["The mesh of phonons stands for a supercell 13 Å wide. The electrons' smearing of 0.4 eV, with which the phonons were calculated, can hide a weak charge-density wave. For the sums over the Fermi surface, the phonons and their coupling were interpolated onto a much denser mesh.", "The wire is a square one along an edge of the cubic cell, whose walls scatter every electron diffusely. Wires in other directions may differ: in our two tests on cubic metals, they gave up to 7% more in NiAl, and about twice as much in ReO₃.", "In our tests on 19 superconductors, which were without spin–orbit coupling, λ in PBEsol missed the value inferred from experiment by a factor of 1.4 on average.", "It's in PBEsol since we don't run r²SCAN's linear response with spin–orbit coupling.", "The remaining notes are on the crystal's structure and ground state.", "A real form can lie above another if it is made at high pressure or temperature. DFT can also misrank two forms, as r²SCAN puts rutile above anatase, and hcp Co above bcc."], "caution": "Some of these results are doubtful; see the notes after them.", "structure": {"cell": {"a": 3.81}, "sites": [["V", "1a", 0, 0, 0], ["Ir", "3c", 0, 0.5, 0.5]], "relaxed_in": "r²SCAN", "starting_structure": "a measured one from the Crystallography Open Database"}, "values": {"resistivity_300K_microohm_cm": 13, "resistivity_rise_300K_percent_per_K": 0.37, "resistivity_77K_microohm_cm": 1.8, "resistivity_of_8nm_wire_along_best_of_three_axes_300K_microohm_cm": 27, "current_weighted_mean_free_path_300K_nm": 9.1, "drude_lifetime_300K_fs": 13, "electronic_thermal_conductivity_by_wiedemann_franz_300K_W_per_m_K": 56, "plasma_energy_eV": 5.2, "root_mean_square_fermi_speed_1e6_m_per_s": 0.53, "states_of_both_spins_at_fermi_level_per_eV_per_atom": 0.5, "electron_phonon_coupling_lambda": 0.28, "transport_electron_phonon_coupling": 0.31, "phonon_energy_below_which_half_of_the_transport_coupling_lies_meV": 20, "phonon_energy_below_which_half_of_the_resistivity_at_77K_lies_meV": 18}, "ground_state": {"method": "r²SCAN", "program": "dft", "energy_above_hull_meV_per_atom": 19, "magnetic_order": "none"}, "notes_on_the_results": {"notes": ["The values aren't for the structure given, but for the one to which it relaxes again in PBEsol without spin–orbit coupling, where its volume is 1.2% smaller.", "In μΩ cm, the resistivity is 1207 times the transport coupling, λ_tr, over the square of the plasma energy in eV, times 0.95 for how fully 300 K excites the phonons, and times 1.03 for the rest: the current favours the states that scatter least, and the bands change within kT of the Fermi level. The rise with temperature and the value at 77 K are by Ziman's formula, which at 77 K lay 10 to 80% above the full Boltzmann equation in our tests.", "The mean free path isn't scaled to the converged plasma energy, and its convergence with the mesh for the Fermi surface wasn't checked. With an eighth of the points on the mesh for the Fermi surface, the resistivity comes out within 1%, and the wire's differs by under 1%. The density of states on the mesh for the Fermi surface is 4% below the converged one, so λ is probably about as much too low. The figure that is given for the states at the Fermi level is the converged one, and not the mesh's. The phonons' own mesh wasn't refined.", "The remaining notes are on the crystal's structure and ground state.", "The crystal lies 19 meV per atom above another structure of this formula, one from the Materials Project in space group P6_3/mmc."]}, "run_times": {"this_property": ["PBEsol single point (4 atoms, 256 k-points): 2 s on 4 vCPUs (AMD EPYC).", "PBEsol relaxation, 2 runs (4 atoms): 4 s (686 k-points, 5 steps) and 7 s (4,000 k-points, 4 steps) on 4 vCPUs (AMD EPYC 9R45).", "PBEsol+SOC DFPT electron–phonon coupling with its ground state, Boltzmann resistivity and Eliashberg equations (4 atoms, 864 k-points, 32-point q-mesh, 16,384-point fine k- and q-mesh): 16 min on 60 vCPUs (AMD EPYC).", "Together these used 16 vCPU-hours."]}}